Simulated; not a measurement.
{"formula": "Ba2NiPt3Sn4", "space_group": "P-4m2", "property": "electric field gradients and quadrupole couplings", "method": {"name": "r²SCAN", "program": "our DFT code", "known_error": "These runs use's own PAW data, which differ from the ground state's."}, "notes": ["The gradients are for atoms at rest. Vzz is the tensor's principal value of largest size. A coupling is the size of eQVzz/h, for the isotope's tabulated quadrupole moment Q (Stone, IAEA, INDC(NDS)-0833, 2021). A site's number counts its element's sites in the structure's order.", "Spin–orbit coupling is left out, which can move the gradients at and beside Pt and Sn. In our tests it moved some heavy elements' by next to nothing, and Bi's in Bi₂Se₃ by over half."], "caution": "Some of these results are doubtful; see the notes after them.", "values": {"sites": {"Ba": {"Vzz_1e21_V_per_m2": 2.71, "asymmetry": 0.35, "isotope": "137Ba", "quadrupole_coupling_size_MHz": 15.5, "highest_NQR_line_MHz": 7.9}, "Ni": {"Vzz_1e21_V_per_m2": 0.42, "asymmetry": 0.0, "isotope": "61Ni", "quadrupole_coupling_size_MHz": 1.65, "highest_NQR_line_MHz": 0.827}, "Pt1": {"Vzz_1e21_V_per_m2": 17.3, "asymmetry": 0.0, "Vzz_axis": "along c"}, "Pt2": {"Vzz_1e21_V_per_m2": -3.33, "asymmetry": 0.17, "Vzz_axis": "along c (towards a neighbouring Sn)"}, "Sn1": {"Vzz_1e21_V_per_m2": -10.9, "asymmetry": 0.0}, "Sn2": {"Vzz_1e21_V_per_m2": -11.4, "asymmetry": 0.0}, "Sn3": {"Vzz_1e21_V_per_m2": -0.98, "asymmetry": 0.63}}}, "structure": {"cell": {"a": 4.729, "c": 10.661}, "sites": [["Ba", "2g", 0, 0.5, 0.2444], ["Ni", "1a", 0, 0, 0], ["Pt", "1b", 0.5, 0.5, 0], ["Pt", "2g", 0, 0.5, 0.6274], ["Sn", "1c", 0.5, 0.5, 0.5], ["Sn", "1d", 0, 0, 0.5], ["Sn", "2g", 0, 0.5, 0.8852]], "relaxed_in": "r²SCAN", "starting_structure": "a calculated one from the Alexandria database"}, "ground_state": {"method": "r²SCAN", "program": "our DFT code", "energy_above_hull_meV_per_atom": 32, "magnetic_order": "none"}, "notes_on_the_results": {"notes": ["At Pt2, a coarser mesh of k-points changes the gradient by 9%.", "By Löwdin's projections in our DFT code, Pt1's d orbitals hold 9.12 electrons, and dxy + dx²−y² − (dxz + dyz)/2 − dz² is −0.07, with z along the axis of Vzz; Pt2's d orbitals hold 9.08 electrons, and dxy + dx²−y² − (dxz + dyz)/2 − dz² is −0.07, with z along the axis of Vzz. These counts move charge from anions to cations, so they compare only between sites with like neighbours, and to about 0.03 electron. A positive imbalance makes Vzz more positive, but uneven p orbitals, which aren't counted, often outweigh it.", "The gradient at Pt1 and Pt2 is what is left of large parts that cancel.", "The gradient at Ni is less sure than the known error says. In our repeats of gradients over 0.3 × 10²¹ V/m² that passed our other checks, our DFT code's and VASP's sizes differed by over a quarter at 17 of 48 sites of Ni, against 4% of the sites of most other elements.", "At Ba, Ni, Sn1, Sn2 and Sn3, a coarser mesh of k-points may change the gradient by up to a quarter, or by 0.04 × 10²¹ V/m² where it is small.", "We haven't compared a gradient at Pt1 and Pt2 with measurement, so the known error doesn't cover it."]}, "run_times": {"this_property": ["Our DFT code, r²SCAN single point with electric field gradients (10 atoms, 1,620 k-points): 3.0 min on 4 vCPUs (Intel Xeon).", "Our DFT code, r²SCAN single point with electric field gradients on a coarser k-mesh as a check (10 atoms, 768 k-points): 66 s on 4 vCPUs (Intel Xeon).", "Our DFT code, r²SCAN single point (10 atoms, 384 k-points): 47 s on 4 vCPUs (AMD EPYC).", "Together these used 19 vCPU-minutes."]}}